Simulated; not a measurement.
{"formula": "CsRbSnTeS2", "space_group": "C2/m", "property": "band gap", "method": {"name": "HSE06, without phonons or spin–orbit coupling, but for the values that name the coupling", "program": "dft", "known_error": "In our tests on 150 semiconductors to which it gave 1 to 4 eV, HSE06 missed the measured gap by 0.3 eV on average, and was up to about 1 eV too narrow in ionic ones."}, "notes": ["HSE06's band edges were sought on its k-mesh, at points where the ground state's bands lie at or near their edges, and where its own levels pointed to a narrower gap. So a place that symmetry doesn't fix is usually taken from those bands, and is only rough.", "The change that spin–orbit coupling makes to the gap is from HSE06 made self-consistent with it.", "In our tests on 16 gaps under 4 eV, HSE06 with the coupling was 0.2 eV narrower than measured on average, and it can be 1 eV narrower in an ionic crystal.", "Coordinates of k are in the reciprocal axes of the conventional cell."], "structure": {"cell": {"a": 14.398, "b": 7.273, "c": 10.6, "beta": 126.8}, "sites": [["Cs", "4i", 0.2262, 0, 0.8568], ["Rb", "4i", 0.4272, 0, 0.6357], ["Sn", "4i", 0.123, 0, 0.19], ["Te", "4i", 0.1076, 0, 0.4294], ["S", "4g", 0, 0.2496, 0], ["S", "4i", 0.305, 0, 0.2403]], "relaxed_in": "r²SCAN+rVV10", "starting_structure": "a calculated one from the Open Quantum Materials Database"}, "values": {"band_gap_eV": 2.55, "gap_type": "indirect", "valence_top_at": "zone-boundary point k = (1, 0, 0)", "conduction_bottom_at": "Γ", "least_direct_gap_eV": 2.74, "least_direct_gap_at": "near k = (0.68, 0, 0.09)", "band_gap_with_spin_orbit_eV": 2.49, "least_direct_gap_with_spin_orbit_eV": 2.6}, "ground_state": {"method": "r²SCAN+rVV10", "program": "dft", "energy_above_hull_meV_per_atom": 1, "band_gap_eV": 2.04, "band_gap_with_spin_orbit_eV": 1.98, "magnetic_order": "none"}, "run_times": {"this_property": ["HSE06 single point with band energies, 2 runs (12 atoms): 22 s (12 k-points, bands at 2 k-points) and 32 s (30 k-points, bands at 6 k-points) on 16 vCPUs (Intel Xeon).", "HSE06+SOC single point with band energies (12 atoms, 12 k-points, bands at 2 k-points): 30 s on 32 vCPUs (AMD EPYC).", "Together these used 30 vCPU-minutes."]}}